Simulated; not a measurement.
{"formula": "Cs3K2AuSb2", "space_group": "R-3m", "property": "effective masses", "method": {"name": "r²SCAN+rVV10 without spin–orbit coupling or phonons, as the bare bands' conductivity masses, averaged over each edge's carriers at 300 K", "program": "The DFT code and BoltzTraP2 26.3.1", "known_error": "In our tests against HSE06 with spin–orbit coupling, r²SCAN's mean masses were 8% off for the electrons of 12 semiconductors and 13% off for the holes of nine, which were mostly too light."}, "notes": ["A carrier's mass is the harmonic mean over directions.", "The distance to the next band is the least at one k-point, among the states within 0.1 eV of the edge.", "Spin–orbit coupling on its heavy atoms can change the masses markedly.", "Spin–orbit coupling splits a degenerate valence top, and can make the holes' density-of-states mass lighter.", "Coordinates of k are in the reciprocal axes of the conventional cell.", "The remaining notes are on the crystal's structure and ground state.", "The gap in r²SCAN+rVV10 is typically 20 to 30% too narrow, by our tests.", "With spin–orbit coupling a gap in r²SCAN+rVV10 is usually too narrow, so it needn't be nearer the real one than the gap without."], "caution": "Some of these results are doubtful; see the notes after them.", "structure": {"cell": {"a": 6.179, "c": 29.05}, "sites": [["Cs", "3a", 0, 0, 0], ["Cs", "6c", 0, 0, 0.1386], ["K", "6c", 0, 0, 0.2852], ["Au", "3b", 0, 0, 0.5], ["Sb", "6c", 0, 0, 0.4083]], "relaxed_in": "r²SCAN+rVV10", "starting_structure": "a calculated one from the Open Quantum Materials Database"}, "values": {"electron_mass_mₑ": 0.58, "electron_masses_by_direction_mₑ": {"in the ab plane": 0.66, "along c": 0.46}, "electron_density_of_states_mass_mₑ": 0.89, "effective_density_of_conduction_states_at_300_K_per_cm3": 2.1e+19, "conduction_bottom_at": "Γ", "distance_to_the_next_conduction_band_eV": 0.0, "hole_mass_mₑ": 1.4, "hole_masses_by_direction_mₑ": {"in the ab plane": 2.1, "along c": 0.8}, "hole_density_of_states_mass_mₑ": 4.0, "effective_density_of_valence_states_at_300_K_per_cm3": 2e+20, "valence_top_at": "zone-boundary point k = (0, 0, 1.5)", "distance_to_the_next_valence_band_eV": 0.0}, "ground_state": {"method": "r²SCAN+rVV10", "program": "dft", "energy_above_hull_meV_per_atom": 0, "magnetic_order": "none"}, "notes_on_the_results": {"notes": ["Two bands meet at the valence top, to within 5 meV.", "With spin–orbit coupling the conduction bottom is at the zone-boundary point k = (0, 0, 1.5), so the electrons' masses may differ from these."]}, "run_times": {"this_property": ["r²SCAN+rVV10 single point with band energies (8 atoms, 32 k-points, bands at 28 k-points): 13 s on 4 vCPUs (AMD EPYC).", "r²SCAN+rVV10 single point with band energies, 5 runs (8 atoms, 32 k-points): from 6 s (bands at 147 k-points) to 18 s (bands at 320 k-points) on 16 vCPUs, summing to 59 s.", "BoltzTraP2, band interpolation and Boltzmann transport (8 atoms, 5 bands, 564 irreducible k-points): 18 s on 4 vCPUs (AMD EPYC).", "Together these used 18 vCPU-minutes."]}}